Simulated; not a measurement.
{"formula": "Sc3S", "space_group": "Cmcm", "property": "thermal expansion", "method": {"name": "the quasi-harmonic approximation to first order (Grüneisen's relation), by finite displacements in r²SCAN", "program": "The DFT code for the forces and stresses, with our own scripts for the phonons and their sums", "known_error": "In our test of r²SCAN on 24 metals, mostly elements, the mean coefficient near 300 K was typically 10% from the measured one, and nine in ten were within 27%, while along an axis r²SCAN and PBEsol differed by up to 7 × 10⁻⁶/K in seven metals, and by 17 in a layered one."}, "notes": ["The phonons are frozen waves at 2 special wavevectors, in supercells of up to 16 atoms, with the crystal pulled and pushed by up to 0.8%.", "The modes and the stiffness are kept as at 0 K, so above 300 K a real crystal's coefficient usually rises further than these do.", "The full quasi-harmonic approximation, which lets the crystal soften as it swells, is no surer than the first order. Here the full approximation takes each frequency as a straight line in the strain. In our test on seven cubic crystals, a fifth to a third of its rise over the first-order value came from that simplification.", "In our test, a finer set of wavevectors typically moved the Grüneisen parameter of a group of modes by under 0.1, but by up to 0.4, and its mean frequency by up to 6%.", "The listed modes are at the volume of 0 K, and their Grüneisen parameters are for pressure from all sides. A single mode's is less sure than a group's, above all at a low frequency.", "In a metal the axes are much less sure than their mean.", "Left out are defects, melting and other changes of phase, and any anharmonicity beyond the modes' shift with strain.", "The spins are held in their order of 0 K at every temperature, so the change of volume as that order is lost, as in Invar, is left out too, as is their heat capacity.", "In our test the first-order coefficient in plain r²SCAN was 15% too low for Ti, and 11% for Cu.", "Heat's excitation of an ion's low-lying d or f levels isn't calculated, so where such levels are unequally filled the axes can be far off.", "In our test of r²SCAN on magnetic metals, the mean coefficient was 1% too high for Fe, 18% too high for Co, 19% too low for Ni (against values from memory), and 2.4 times the measured one for Cr, which is near its Néel point.", "A mean coefficient is over the directions, and at one temperature unless a range is named. The bulk moduli are Reuss's bound. Those at 0 and 300 K are the static lattice's at those temperatures' volumes, so they have only the softening that comes from swelling. The modes are grouped by frequency, and their Grüneisen parameters are weighted by heat capacity. Those, the thermal pressures and any compliances are at the volume of 0 K with zero-point motion, and the mean coefficient is the thermal pressure over three times the modulus there.", "Wavevectors q are in the reciprocal axes of the conventional cell."], "caution": "Some of these results are doubtful; see the notes after them.", "structure": {"cell": {"a": 3.534, "b": 10.901, "c": 8.306}, "sites": [["Sc", "4c", 0, 0.072, 0.25], ["Sc", "8f", 0, 0.3593, 0.0495], ["S", "4c", 0, 0.7578, 0.25]], "relaxed_in": "r²SCAN", "starting_structure": "a calculated one from the Alexandria database"}, "values": {"mean_linear_expansion_at_300_K_1e-6_per_K": 12.4, "expansion_by_axis_at_300_K_1e-6_per_K": {"a": 8.9, "b": 9.4, "c": 18.7}, "thermal_pressure_by_axis_at_300_K_MPa_per_K": {"a": 2.8, "b": 2.1, "c": 3.2}, "compliances_at_0_K_per_TPa": {"S11": 7.31, "S22": 10.6, "S33": 9.44, "S12": -1.99, "S13": -2.21, "S23": -2.46}, "mean_linear_expansion_by_temperature_1e-6_per_K": {"100 K": 7.1, "200 K": 11.2, "300 K": 12.4, "400 K": 12.8, "500 K": 13.1, "700 K": 13.3, "1000 K": null, "1300 K": null}, "mean_linear_expansion_from_300_to_1000_K_1e-6_per_K": null, "fully_quasi_harmonic_expansion_at_300_K_1e-6_per_K": 13.1, "electrons_part_of_expansion_1e-6_per_K": 0.1, "mean_gruneisen_parameter_at_300_K": 1.36, "mean_frequency_by_third_of_the_modes_cm-1": {"lowest": 128, "middle": 202, "highest": 259}, "gruneisen_parameter_by_third_of_the_modes": {"lowest": 1.3, "middle": 1.2, "highest": 1.7}, "part_of_mean_expansion_by_third_of_the_modes_1e-6_per_K": {"lowest": 4.0, "middle": 3.5, "highest": 4.7}, "thermal_pressure_at_300_K_MPa_per_K": 2.6, "zero_point_swelling_percent_of_volume": 0.57, "volume_at_300_K_Å3_per_atom": 20.26, "density_at_300_K_g_per_cm3": 3.42, "static_bulk_modulus_GPa": 73, "bulk_modulus_at_0_K_GPa": 71, "bulk_modulus_at_300_K_GPa": 69, "heat_capacity_at_constant_pressure_at_300_K_J_per_K_mol_atoms": 23.9, "specific_heat_at_300_K_J_per_g_K": 0.573, "electrons_part_of_heat_capacity_J_per_K_mol_atoms": 0.5, "calculated_wavevectors": [{"at": "q = (0, 0, 1/2)", "percent_of_zone": 50.0, "modes_as_cm-1_and_gruneisen_parameter": [[65, 1.8], [65, 1.8], [94, 1.2], [94, 1.2], [117, 1.8], [117, 1.8], [161, 1.7], [161, 1.7], [184, 1.14], [184, 1.14], [194, 0.9], [194, 0.9], [209, 1.11], [209, 1.11], [214, 1.18], [214, 1.18], [237, 1.93], [237, 1.93], [248, 1.75], [248, 1.75], [270, 1.97], [270, 1.97], [281, 1.26], [281, 1.26]]}, {"at": "q = (1/2, 1/2, 1/2)", "percent_of_zone": 50.0, "modes_as_cm-1_and_gruneisen_parameter": [[119, 0.9], [119, 0.9], [134, 0.8], [134, 0.8], [157, 1.0], [157, 1.0], [176, 1.04], [176, 1.04], [190, 1.39], [190, 1.39], [198, 1.15], [198, 1.15], [210, 1.08], [210, 1.08], [220, 1.54], [220, 1.54], [233, 1.6], [233, 1.6], [245, 1.47], [245, 1.47], [258, 2.23], [258, 2.23], [304, 1.21], [304, 1.21]]}]}, "ground_state": {"method": "r²SCAN", "program": "dft", "energy_above_hull_meV_per_atom": 71, "magnetic_order": "antiferromagnetic", "kind_of_order_is_decided_in_this_method": false}, "notes_on_the_results": {"notes": ["The wavevectors were chosen by the learned potential PET-OMat, which gives 15.1 × 10⁻⁶/K for the mean coefficient at 300 K, on a structure that the potential relaxed and DFT didn't. In our tests such a set typically missed a denser one's mean coefficient by 1%, and one time in ten by 4%, and an axis by three times as much.", "By 1000 K its length along an axis has changed by over 1.7%, beyond which this first-order theory isn't trusted. At face value, and if the crystal stays solid, its mean coefficients in 10⁻⁶/K are 13.5 at 1000 K, 13.7 at 1300 K and an average of 13.2 from 300 to 1000 K, none of which is counted as a result.", "No mode at these wavevectors has a negative Grüneisen parameter.", "In DFT the crystal has no imaginary mode at the wavevectors that were calculated for these numbers, near the volume that zero-point motion gives it. The electrons are smeared by 0.25 eV, which can hide an instability that comes from states near the Fermi level. The crystal is stable throughout the zone in the learned potential PET-OMat, on a structure that the potential relaxed and DFT didn't.", "A separate calculation of its harmonic spectrum, by frozen waves, found no imaginary mode at its own wavevectors.", "The remaining notes are on the crystal's structure and ground state.", "The magnetic order is undecided, since the lowest states are too close to rank with confidence. DFT often gives a metal weak moments that the real one lacks, so this one's may not be real."]}, "run_times": {"this_property": ["The learned potential PET-OMat, relaxation, and quasi-harmonic phonons in supercells (8-atom unit cell): 1.8 min on 4 vCPUs (AMD EPYC).", "r²SCAN single point, 84 runs (spin-polarised): from 25 s (8 atoms, 576 k-points) to 5.9 min (16 atoms, 120 k-points) on 16 vCPUs, summing to 2.1 h.", "Together these used 34 vCPU-hours."]}}